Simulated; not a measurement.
{"formula": "Zr2Te4O11Br2", "space_group": "P-1", "property": "refractive index and optical absorption", "method": {"name": "r²SCAN+rVV10 by independent particles, moved to HSE06's gap, without excitons, local fields, phonons or spin–orbit coupling", "program": "dft", "known_error": "In our tests on 54 crystals with direct gaps over 1.2 eV, it missed the refractive index measured below the gap by 3% on average, while Abbe numbers were about a quarter too high, and absorption near the edge was often only half the measured."}, "notes": ["Local fields would lower the index and the absorption most for light polarised perpendicular to its layers. In our tests on four layered semiconductors, that index less the one within the layers was 0.2 to 0.6 too high, so a large birefringence may be half the real one, and a small one many times too small or of the wrong sign. If p, d or f levels of Te form a band edge, spin–orbit coupling mixes them, which can brighten a weak or forbidden transition, though not one that parity forbids, and can shrink the spread between polarisations.", "The onsets share the error of HSE06's gap. In our tests on 150 semiconductors to which it gave 1 to 4 eV, HSE06 missed the measured gap by 0.3 eV on average, and was up to about 1 eV too narrow in ionic ones.", "Coordinates of k are in the reciprocal axes of the conventional cell.", "The remaining notes are on the crystal's structure and ground state.", "The gap in r²SCAN+rVV10 is typically 20 to 30% too narrow, by our tests."], "caution": "Some of these results are doubtful; see the notes after them.", "values": {"refractive_index_at_long_wavelengths": 2.13, "electronic_permittivity": 4.54, "refractive_index_at_589_nm": 2.22, "refractive_index_at_589_nm_by_polarisation": {"at 27° from b": 2.09, "at 41° from a": 2.2, "at 53° from a": 2.35}, "birefringence_at_long_wavelengths": 0.214, "birefringence_at_589_nm": 0.256, "abbe_number": 18, "onset_of_direct_absorption_at_1_per_μm_eV": 4.0, "onset_above_band_gap_eV": 0.35, "onset_of_direct_absorption_at_10_per_μm_eV": 4.16, "direct_absorption_at_589_nm_per_μm": 0, "efficiency_of_an_ideal_solar_cell_0.5_μm_thick_by_direct_absorption_percent": 0.1}, "structure": {"cell": {"a": 7.818, "b": 9.487, "c": 10.542, "alpha": 112.05, "beta": 106.34, "gamma": 99.6}, "sites": [["Zr", "2i", 0.1138, 0.3891, 0.3799], ["Zr", "2i", 0.3746, 0.111, 0.1085], ["Te", "2i", 0.0211, 0.2692, 0.0084], ["Te", "2i", 0.2307, 0.0264, 0.7455], ["Te", "2i", 0.2464, 0.4998, 0.7812], ["Te", "2i", 0.4933, 0.7714, 0.4806], ["Br", "2i", 0.1035, 0.876, 0.3671], ["Br", "2i", 0.3691, 0.617, 0.1127], ["O", "2i", 0.0642, 0.606, 0.8254], ["O", "2i", 0.0757, 0.8264, 0.6831], ["O", "2i", 0.104, 0.4884, 0.5956], ["O", "2i", 0.167, 0.9139, 0.0497], ["O", "2i", 0.1838, 0.1387, 0.9227], ["O", "2i", 0.1859, 0.2606, 0.179], ["O", "2i", 0.2976, 0.591, 0.4209], ["O", "2i", 0.3183, 0.3258, 0.504], ["O", "2i", 0.4198, 0.012, 0.897], ["O", "2i", 0.4366, 0.6753, 0.8299], ["O", "2i", 0.4841, 0.1336, 0.3227]], "relaxed_in": "r²SCAN+rVV10", "starting_structure": "a measured one from the Crystallography Open Database"}, "ground_state": {"method": "r²SCAN+rVV10", "program": "dft", "energy_above_hull_meV_per_atom": 0, "magnetic_order": "none"}, "notes_on_the_results": {"notes": ["Every transition is moved up by 0.64 eV, which makes the least direct gap 3.77 eV, as in HSE06. The band gap in HSE06 is 3.65 eV, and without phonons nothing is absorbed between the two.", "The transition across r²SCAN+rVV10's least direct gap, at the zone-boundary point k = (0.5, 0, −0.5), is forbidden or nearly so: its Kane energy 2|p|²/m is under 0.01 eV. The first transition at that point whose mean Kane energy is 1 eV or more lies 0.42 eV higher.", "Some polarisation reaches 1 per μm at 3.98 eV, and at 4.06 eV all of them do, a spread of 0.08 eV. The first polarisation lies at 18° from c and the last at 27° from b, 87° apart.", "Up to 11 eV, the mean ε₂, smoothed by 0.1 eV, has peaks of 5.7 at 5.3 eV and 5.4 at 7.0 eV.", "Spin–orbit coupling, which is left out, narrows the least direct gap by 0.08 eV, and may move the onsets by as much."]}, "run_times": {"this_property": ["HSE06 single point with band energies (38 atoms, 12 k-points, bands at 7 k-points): 40 s on 32 vCPUs (AMD EPYC).", "r²SCAN+rVV10 single point with independent-particle optics (38 atoms, 36 k-points, 320 bands, k·p interpolation between the k-points): 93 s on 16 vCPUs (AMD EPYC).", "r²SCAN+rVV10 single point with independent-particle optics (38 atoms, 36 k-points, 1 k-point for the optics, 85 empty bands): 44 s on 16 vCPUs (AMD EPYC).", "Together these used 58 vCPU-minutes."]}}